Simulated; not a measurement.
{"material": "amorphous C₅₉H₄₁ at 1.643 g/cm³", "nominal_atomic_percent": {"C": 59.0, "H": 41.0}, "how_its_cells_were_made": "Learned potentials (NEPs) cooled 6 melts of about 141 atoms (starting temperature 3800 to 4000 K) at 8.8 to 530 K/ps, at the stated density. Of several coolings of each, the amorphous one of lowest energy was annealed by the learned potential PET-MAD. The amorphous ones were 5 from NEP89. VASP, in r²SCAN+rVV10 without spin, then relaxed each glass's atoms at 0 K. Springs hindered gas molecules from forming while it was hot. The density is an input. So fast a quench leaves far more dangling bonds than a real film has, and the composition may really crystallise or unmix.", "remarks": ["Some of these results are doubtful; see the notes after them."], "cell": "Number 5 of 5. One cell's values scatter about the glass's.", "atoms_in_the_cell": {"C": 84, "H": 58}, "structure": {"method": "A learned potential's quench, last relaxed in r²SCAN+rVV10 by our DFT code.", "cubic_cell_side_angstrom": 10.256, "positions_angstrom": {"C": [[8.18, 4.56, 6.31], [1.94, 3.06, 4.02], [8.16, 7.86, 3.73], [3.54, 1.18, 9.95], [4.71, 9.05, 7.35], [2.53, 9.26, 0.71], [1.4, 7.76, 2.34], [5.95, 9.62, 7.45], [4.48, 6.26, 5.46], [2.7, 3.2, 2.83], [3.33, 6.72, 5.99], [9.26, 5.88, 4.51], [9.89, 2.19, 8.62], [0.63, 0.84, 4.24], [2.42, 5.78, 6.67], [6.8, 1.72, 3.54], [0.22, 7.46, 3.1], [3.97, 8.41, 8.47], [3.6, 8.32, 0.64], [3.86, 9.31, 6.14], [1.16, 0.73, 9.88], [6.92, 6.28, 5.17], [4.97, 3.46, 9.55], [4.4, 5.97, 0.9], [0.25, 9.68, 1.46], [5.56, 6.23, 0.16], [7.01, 2.75, 2.47], [7.03, 5.36, 6.18], [5.9, 1.79, 4.52], [3.95, 4.63, 1.28], [1.43, 5.95, 9.54], [1.41, 8.9, 1.5], [5.76, 7.52, 9.83], [4.64, 8.5, 9.85], [6.59, 5.22, 10.2], [0.96, 1.76, 8.89], [8.99, 0.75, 0.07], [9.64, 3.12, 7.59], [8.8, 1.62, 9.32], [8.12, 6.67, 4.45], [8.37, 3.68, 7.34], [4.13, 3.49, 0.48], [8.89, 0.43, 2.9], [4.18, 9.74, 3.6], [2.91, 2.09, 1.99], [9.31, 8.27, 3.07], [2.07, 2.42, 8.27], [8.53, 6.53, 0.98], [6.8, 7.85, 9.04], [3.44, 1.85, 8.57], [5.57, 0.61, 5.37], [2.77, 4.49, 6.97], [1.11, 6.33, 7.07], [5.14, 3.01, 4.89], [7.01, 9.19, 8.44], [7.5, 0.41, 3.38], [2.87, 8.15, 5.86], [9.46, 9.53, 2.41], [0.04, 0.3, 0.39], [4.58, 9.95, 5.01], [0.25, 4.04, 5.55], [2.45, 6.84, 2.21], [4.65, 2.73, 8.49], [0.49, 3.56, 6.81], [1.23, 4.14, 4.48], [5.63, 6.98, 4.88], [0.18, 6.26, 3.84], [8.39, 9.17, 7.78], [2.33, 5.59, 2.86], [10.2, 0.28, 5.47], [6.28, 3.98, 9.81], [9.85, 1.51, 3.3], [2.43, 0.21, 10.2], [1.27, 5.35, 3.75], [0.68, 6.38, 8.34], [3.52, 7.09, 1.29], [0.85, 4.75, 0.06], [8.07, 5.46, 0.03], [9.16, 4.55, 5.18], [3.08, 4.49, 2.39], [6.25, 0.42, 6.56], [3.52, 2.26, 0.77], [1.83, 1.72, 4.67], [1.83, 3.46, 7.38]], "H": [[5.53, 7.04, 3.78], [6.63, 2.34, 1.52], [2.74, 1.17, 4.46], [7.1, 1.07, 6.78], [8.4, 8.45, 6.96], [5.14, 3.76, 4.11], [4.57, 8.78, 3.23], [7.56, 7.12, 8.82], [3.81, 4.23, 6.91], [8.56, 6.11, 1.98], [2.45, 8.29, 4.86], [5.62, 3.44, 5.78], [8.5, 4.5, 0.33], [0.11, 4.23, 9.71], [4.53, 0.73, 9.98], [6.22, 5.23, 6.9], [5.08, 9.49, 9.94], [9.14, 8.88, 8.51], [9.53, 6.89, 0.72], [3.1, 9.66, 3.46], [7.79, 1.82, 8.97], [0.1, 2.0, 2.46], [2.99, 8.92, 8.51], [8.46, 5.61, 9.27], [9.63, 1.07, 5.97], [6.91, 10.04, 2.69], [3.73, 7.36, 8.27], [4.6, 5.19, 5.47], [4.11, 2.78, 5.16], [0.38, 5.05, 0.99], [0.48, 6.78, 6.31], [7.1, 3.27, 9.76], [1.05, 10.25, 3.69], [7.03, 9.94, 9.25], [7.46, 10.14, 4.35], [9.96, 6.84, 8.52], [3.57, 1.06, 7.82], [5.33, 2.62, 7.66], [1.8, 1.85, 5.74], [8.06, 2.99, 2.3], [1.48, 6.81, 10.21], [9.32, 2.28, 3.86], [8.69, 10.14, 7.4], [4.56, 0.27, 2.95], [2.48, 1.14, 2.26], [8.15, 0.32, 0.59], [9.52, 9.72, 5.23], [1.62, 4.03, 0.3], [6.47, 3.67, 2.65], [2.46, 5.72, 9.25], [5.67, 8.04, 5.2], [3.16, 10.12, 6.46], [7.87, 7.39, 0.99], [2.03, 8.29, 6.54], [8.7, 3.88, 4.42], [0.66, 10.15, 6.2], [7.56, 3.53, 8.03], [7.25, 8.4, 3.63]]}}, "density": {"method": "It's an input.", "g_per_cm3": 1.64}, "pressure": {"method": "The static pressure at that density, in r²SCAN+rVV10 by our DFT code.", "known_error": "It was within 1.5 GPa of VASP's in 19 films. It depends on the quench, and isn't a prediction of a deposited film's stress.", "gpa": 3.9}, "thermal_conductivity": {"method": "Calculated by the harmonic theory of Allen and Feldman, in r²SCAN+rVV10 without spin, by our plane-wave PAW DFT code. That relaxed the cell's atoms again at its volume, to 0.003 eV/Å, and found its force constants by perturbation theory, at 500 eV and the k-point (¼, ¼, ¼). They were interpolated to 4×4×4 wavevectors. The long-ranged forces of the Born charges are left out in this cell, where the filled and empty levels at that k-point, which may be a defect's, lie within 0.5 eV, and the levels there are smeared by 0.05 eV. A mode's diffusivity sums its couplings to the others by the heat flux, and we gave that sum's delta function a Gaussian's standard deviation of 2.5 meV, which is four spacings of the lower half of the modes. The modes have Bose–Einstein statistics, and the structure is frozen at every temperature. Anharmonicity, the long free paths of sound waves, any electrons' heat and a film's interfaces are left out.", "known_error": "It failed its check, and can read far too low. For 17 films of silicon nitride, silicon and carbon at room temperature, it gave a median 0.7 of the measured value, and 0.4 to 1.0 for eight in ten. It told them apart no better than one constant does. Hydrogenated silicon came out at a third of the measured value, and a bulk diamond-like carbon at under a tenth. Three carbon films read 0.8 to 1.5 at room temperature, and 0.4 to 0.9 at 100 K.", "at_300_k_w_per_m_k": 0.886, "along_x_y_and_z_at_300_k_w_per_m_k": [0.717, 1.05, 0.895], "by_temperature_w_per_m_k": {"100 K": 0.317, "150 K": 0.489, "200 K": 0.641, "250 K": 0.772, "300 K": 0.886, "400 K": 1.07, "500 K": 1.2, "600 K": 1.29}}, "notes_on_the_results": {"remarks": ["1 of the 6 melts ended with crystallites or stacked layers, and is left out.", "The cells together hold free molecules, which a real film might lose: 1 C2H6, 1 CH4."]}, "run_times": ["r²SCAN+rVV10 relaxation, perturbation theory and Allen–Feldman sums in our DFT code (142 atoms): 668 s on 16 vCPUs (AMD EPYC)."]}